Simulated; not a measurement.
{"formula": "Ru3Al2Si3", "space_group": "P-1", "property": "band gap under pressure", "method": {"name": "r²SCAN, from cells of slightly less and more volume with the shape and atoms relaxed, at 0 K", "program": "dft", "known_error": "In our tests of r²SCAN on nine mostly stiff crystals without moments, the gap's dE/d ln V was on average 1.0 eV from the measured one and its dE/dP 7 meV per GPa, though a soft crystal's error per GPa can be many times that."}, "notes": ["The remaining notes are on the crystal's structure and ground state.", "In an intermetallic compound, boride, carbide or silicide of a transition metal, the gap in r²SCAN can be too wide as well as too narrow."], "caution": "Some of these results are doubtful; see the notes after them.", "values": {"gap_slope_with_pressure_meV_per_GPa": 2.7, "gap_slope_with_log_volume_eV": -0.53, "least_direct_gap_slope_with_log_volume_eV": -0.53, "hydrostatic_bulk_modulus_GPa": 198}, "structure": {"cell": {"a": 4.756, "b": 6.635, "c": 7.817, "alpha": 102.7, "beta": 106.35, "gamma": 100.59}, "sites": [["Ru", "2i", 0.0399, 0.2886, 0.4217], ["Ru", "2i", 0.1372, 0.32, 0.0571], ["Ru", "2i", 0.3683, 0.0269, 0.2343], ["Al", "2i", 0.048, 0.643, 0.2681], ["Al", "2i", 0.4219, 0.6749, 0.0592], ["Si", "2i", 0.1891, 0.9771, 0.8884], ["Si", "2i", 0.2657, 0.0253, 0.5227], ["Si", "2i", 0.4589, 0.5848, 0.6484]], "relaxed_in": "r²SCAN", "starting_structure": "a guess, made by putting other elements into another crystal's structure, and relaxing or resizing it with learned potentials"}, "ground_state": {"method": "r²SCAN", "program": "dft", "energy_above_hull_meV_per_atom": 0, "band_gap_eV": 0.19, "magnetic_order": "none"}, "notes_on_the_results": {"notes": ["With 1% less and more volume (steps of 0.01 in ln V), and the shape and atoms relaxed, the pressure changes by +2.02 and −1.94 GPa, which is a bulk modulus of 198 GPa. Each 1% of volume changes a by 0.35%, b by 0.34% and c by 0.34%, and the angles too.", "The r²SCAN gap changes by +5 meV when squeezed and by −5 meV when stretched, so dE/d ln V is −0.53 eV and dE/dP is 2.7 meV per GPa.", "The gap stays direct, so the least direct gap has nearly the same slope.", "A slope of under 1 eV in the volume is within the method's error, so even its sign is unsure."]}, "run_times": {"this_property": ["r²SCAN relaxation in a fixed cell, 9 runs (16 atoms, 192 k-points): from 13 s (1 step) to 56 s (5 steps) on 16 vCPUs (AMD EPYC), summing to 4.7 min.", "r²SCAN single point with band energies, 3 runs (16 atoms, 120 k-points): from 21 s (bands at 326 k-points) to 23 s (bands at 346 k-points) on 16 vCPUs (AMD EPYC), summing to 66 s.", "Together these used 93 vCPU-minutes."]}}